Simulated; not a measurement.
{"series": "on hydroxylated anatase TiO₂(001), with 4.7 terminal OH per nm²: first TiL₄ binds at O–H and loses L as HL; and in this step H₂O replaces the grafted group's L with OH, releasing HL", "what_changes": "the ligand L", "about": "These values are gathered from the members' own records, and the series may have further members that aren't given here. A pair of members is compared in the methods that have both. The methods disagree on it if two put it in opposite orders, each by more than any stated margin, and it's otherwise too close to tell if one is within that margin. Signs are counted likewise. A percentage is null where the mean size is within the margin. Agreement between methods doesn't show that they're right.", "quantities": [{"quantity": "the barrier from the lowest earlier minimum on the surface to the saddle, in eV", "methods_and_checks": ["Plane-wave PAW DFT on slabs in the DFT code, with no zero-point terms. A learned potential proposed the structures, r²SCAN+rVV10 converged them, and any other method is a single point on those. This sort of step missed our check against measurements. Against 4 measured apparent activation energies, of silanes with silica's OH and of water with Al–CH₃, with zero-point terms added, r²SCAN+rVV10 was off by 0.27 eV on average (31% of their mean size), and too low in 2. On the same structures the error was 0.26 eV (30%) in HSE06-D3(BJ), 0.28 eV (33%) in rev-vdW-DF2, 0.48 eV (56%) in RPBE. Of 5 differences over 0.3 eV between those cases, r²SCAN+rVV10 had the right sign in 3, and was off by 0.45 eV (55%) on average. One reference was measured in supercritical CO₂, and one is our slope through two measured rates. No barrier of a metal precursor, or on a nitride, was checked. As a rough test of energies, one molecule's ligand exchanges in r²SCAN+rVV10 released this share of a whole cycle's measured heat, which includes the film's condensation: 72% for Al₂O₃. RPBE has no dispersion term, so can put a state that dispersion binds, as it does a large adsorbed molecule, far too high. The methods' agreement is therefore also counted without it."], "members": [{"member": "Br", "note": "Only a part of the step has a saddle."}, {"member": "Cl", "note": "Its own record lists a doubt. It counts from the gas bound at another site.", "r²SCAN+rVV10": 0.94, "HSE06-D3(BJ)": 0.91, "rev-vdW-DF2": 0.8, "RPBE": 0.46, "ωB97M-V": 0.99}, {"member": "F", "r²SCAN+rVV10": 0.81, "HSE06-D3(BJ)": 0.81, "rev-vdW-DF2": 0.74, "RPBE": 0.75, "ωB97M-V": 0.88}, {"member": "I", "note": "Only a part of the step has a saddle."}, {"member": "NEtMe", "note": "Only a later part of the step has a saddle."}, {"member": "NEt₂", "note": "No path was found."}, {"member": "NMe₂", "note": "Its value was withheld."}, {"member": "OEt", "r²SCAN+rVV10": 0.73, "HSE06-D3(BJ)": 0.65, "rev-vdW-DF2": 0.6, "RPBE": 0.46, "ωB97M-V": 0.79}, {"member": "OMe", "note": "Only a later part of the step has a saddle."}, {"member": "OiPr", "note": "Only a later part of the step has a saddle."}, {"member": "OtBu", "note": "Its own record lists a doubt. Its largest rise ends at a product far above its lowest.", "r²SCAN+rVV10": 0.42, "HSE06-D3(BJ)": 0.47, "rev-vdW-DF2": 0.46, "RPBE": 0.77, "ωB97M-V": 0.45}], "agreement": {"margin": 0.03, "all methods but RPBE": {"on_each_member's_sign": {"agree": 4, "disagree": 0}, "on_each_pair's_order": {"agree": 6, "disagree": 0}}, "all methods": {"on_each_member's_sign": {"agree": 4, "disagree": 0}, "on_each_pair's_order": {"agree": 1, "disagree": 3, "too_close_to_tell": 2}}, "HSE06-D3(BJ) against r²SCAN+rVV10": {"on_each_member's_sign": {"agree": 4, "disagree": 0}, "on_each_pair's_order": {"agree": 6, "disagree": 0}, "mean_difference": -0.015, "mean_absolute_difference_as_percent_of_the_mean_size": 5.5, "mean_absolute_difference_in_changes_between_members_as_percent_of_their_mean_size": 25.6}, "rev-vdW-DF2 against r²SCAN+rVV10": {"on_each_member's_sign": {"agree": 4, "disagree": 0}, "on_each_pair's_order": {"agree": 6, "disagree": 0}, "mean_difference": -0.075, "mean_absolute_difference_as_percent_of_the_mean_size": 13.1, "mean_absolute_difference_in_changes_between_members_as_percent_of_their_mean_size": 36.6}, "ωB97M-V against r²SCAN+rVV10": {"on_each_member's_sign": {"agree": 4, "disagree": 0}, "on_each_pair's_order": {"agree": 6, "disagree": 0}, "mean_difference": 0.0525, "mean_absolute_difference_as_percent_of_the_mean_size": 7.2, "mean_absolute_difference_in_changes_between_members_as_percent_of_their_mean_size": 7.9}, "RPBE against r²SCAN+rVV10": {"on_each_member's_sign": {"agree": 4, "disagree": 0}, "on_each_pair's_order": {"agree": 1, "disagree": 3, "too_close_to_tell": 2}, "mean_difference": -0.115, "mean_absolute_difference_as_percent_of_the_mean_size": 40.0, "mean_absolute_difference_in_changes_between_members_as_percent_of_their_mean_size": 164.6}}}, {"quantity": "the largest rise on the whole way from the reactants to the products, any desorption included, in eV", "methods_and_checks": ["Plane-wave PAW DFT on slabs in the DFT code, with no zero-point terms. A learned potential proposed the structures, r²SCAN+rVV10 converged them, and any other method is a single point on those. This sort of step missed our check against measurements. Against 4 measured apparent activation energies, of silanes with silica's OH and of water with Al–CH₃, with zero-point terms added, r²SCAN+rVV10 was off by 0.27 eV on average (31% of their mean size), and too low in 2. On the same structures the error was 0.26 eV (30%) in HSE06-D3(BJ), 0.28 eV (33%) in rev-vdW-DF2, 0.48 eV (56%) in RPBE. Of 5 differences over 0.3 eV between those cases, r²SCAN+rVV10 had the right sign in 3, and was off by 0.45 eV (55%) on average. One reference was measured in supercritical CO₂, and one is our slope through two measured rates. No barrier of a metal precursor, or on a nitride, was checked. As a rough test of energies, one molecule's ligand exchanges in r²SCAN+rVV10 released this share of a whole cycle's measured heat, which includes the film's condensation: 72% for Al₂O₃. RPBE has no dispersion term, so can put a state that dispersion binds, as it does a large adsorbed molecule, far too high. The methods' agreement is therefore also counted without it."], "members": [{"member": "Br", "note": "Its own record lists a doubt. It counts from the gas bound at another site.", "r²SCAN+rVV10": 0.97, "HSE06-D3(BJ)": 0.97, "rev-vdW-DF2": 0.75, "RPBE": 0.51, "ωB97M-V": 0.93}, {"member": "Cl", "note": "Its own record lists a doubt. It counts from the gas bound at another site.", "r²SCAN+rVV10": 0.94, "HSE06-D3(BJ)": 0.91, "rev-vdW-DF2": 0.8, "RPBE": 0.46, "ωB97M-V": 0.99}, {"member": "F", "r²SCAN+rVV10": 1.23, "HSE06-D3(BJ)": 1.05, "rev-vdW-DF2": 1.02, "RPBE": 0.75, "ωB97M-V": 1.17}, {"member": "I", "note": "Its own record lists a doubt. One of its bonds parts where no saddle was located, so its value may be too low. It counts from the gas bound at another site.", "r²SCAN+rVV10": 1.0, "HSE06-D3(BJ)": 1.06, "rev-vdW-DF2": 0.87, "RPBE": 0.63}, {"member": "NEtMe", "note": "Only a later part of the step has a saddle."}, {"member": "NEt₂", "note": "No path was found."}, {"member": "NMe₂", "note": "Its own record lists a doubt. It counts from a metastable form of the surface, which other members may not.", "r²SCAN+rVV10": 0.73}, {"member": "OEt", "r²SCAN+rVV10": 0.92, "HSE06-D3(BJ)": 0.85, "rev-vdW-DF2": 0.8, "RPBE": 0.68, "ωB97M-V": 0.79}, {"member": "OMe", "note": "Only a later part of the step has a saddle."}, {"member": "OiPr", "note": "Only a later part of the step has a saddle."}, {"member": "OtBu", "note": "Its own record lists a doubt. Its largest rise ends at a product far above its lowest.", "r²SCAN+rVV10": 1.18, "HSE06-D3(BJ)": 1.07, "rev-vdW-DF2": 1.03, "RPBE": 0.78, "ωB97M-V": 1.07}], "agreement": {"margin": 0.03, "all methods but RPBE": {"on_each_member's_sign": {"agree": 6, "disagree": 0}, "on_each_pair's_order": {"agree": 8, "disagree": 2, "too_close_to_tell": 5}}, "all methods": {"on_each_member's_sign": {"agree": 6, "disagree": 0}, "on_each_pair's_order": {"agree": 7, "disagree": 4, "too_close_to_tell": 4}}, "HSE06-D3(BJ) against r²SCAN+rVV10": {"on_each_member's_sign": {"agree": 6, "disagree": 0}, "on_each_pair's_order": {"agree": 9, "disagree": 0, "too_close_to_tell": 6}, "mean_difference": -0.055, "mean_absolute_difference_as_percent_of_the_mean_size": 7.2, "mean_absolute_difference_in_changes_between_members_as_percent_of_their_mean_size": 68.3}, "rev-vdW-DF2 against r²SCAN+rVV10": {"on_each_member's_sign": {"agree": 6, "disagree": 0}, "on_each_pair's_order": {"agree": 10, "disagree": 1, "too_close_to_tell": 4}, "mean_difference": -0.162, "mean_absolute_difference_as_percent_of_the_mean_size": 15.5, "mean_absolute_difference_in_changes_between_members_as_percent_of_their_mean_size": 32.6}, "ωB97M-V against r²SCAN+rVV10": {"on_each_member's_sign": {"agree": 5, "disagree": 0}, "on_each_pair's_order": {"agree": 8, "disagree": 0, "too_close_to_tell": 2}, "mean_difference": -0.058, "mean_absolute_difference_as_percent_of_the_mean_size": 7.4, "mean_absolute_difference_in_changes_between_members_as_percent_of_their_mean_size": 50.0}, "RPBE against r²SCAN+rVV10": {"on_each_member's_sign": {"agree": 6, "disagree": 0}, "on_each_pair's_order": {"agree": 9, "disagree": 2, "too_close_to_tell": 4}, "mean_difference": -0.405, "mean_absolute_difference_as_percent_of_the_mean_size": 38.9, "mean_absolute_difference_in_changes_between_members_as_percent_of_their_mean_size": 69.1}}}, {"quantity": "the saddle's energy from the gas, in eV", "methods_and_checks": ["Plane-wave PAW DFT on slabs in the DFT code, with no zero-point terms. A learned potential proposed the structures, r²SCAN+rVV10 converged them, and any other method is a single point on those. This sort of step missed our check against measurements. Against 4 measured apparent activation energies, of silanes with silica's OH and of water with Al–CH₃, with zero-point terms added, r²SCAN+rVV10 was off by 0.27 eV on average (31% of their mean size), and too low in 2. On the same structures the error was 0.26 eV (30%) in HSE06-D3(BJ), 0.28 eV (33%) in rev-vdW-DF2, 0.48 eV (56%) in RPBE. Of 5 differences over 0.3 eV between those cases, r²SCAN+rVV10 had the right sign in 3, and was off by 0.45 eV (55%) on average. One reference was measured in supercritical CO₂, and one is our slope through two measured rates. No barrier of a metal precursor, or on a nitride, was checked. As a rough test of energies, one molecule's ligand exchanges in r²SCAN+rVV10 released this share of a whole cycle's measured heat, which includes the film's condensation: 72% for Al₂O₃. RPBE has no dispersion term, so can put a state that dispersion binds, as it does a large adsorbed molecule, far too high. The methods' agreement is therefore also counted without it."], "members": [{"member": "Br", "note": "Only a part of the step has a saddle."}, {"member": "Cl", "note": "Its own record lists a doubt.", "r²SCAN+rVV10": -0.07, "HSE06-D3(BJ)": -0.02, "rev-vdW-DF2": -0.03, "RPBE": 0.17, "ωB97M-V": 0.0}, {"member": "F", "r²SCAN+rVV10": 0.05, "HSE06-D3(BJ)": 0.18, "rev-vdW-DF2": 0.16, "RPBE": 0.6, "ωB97M-V": 0.17}, {"member": "I", "note": "Only a part of the step has a saddle."}, {"member": "NEtMe", "note": "Only a later part of the step has a saddle."}, {"member": "NEt₂", "note": "No path was found."}, {"member": "NMe₂", "note": "Its value was withheld."}, {"member": "OEt", "r²SCAN+rVV10": 0.07, "HSE06-D3(BJ)": 0.2, "rev-vdW-DF2": 0.13, "RPBE": 0.68, "ωB97M-V": 0.25}, {"member": "OMe", "note": "Only a later part of the step has a saddle."}, {"member": "OiPr", "note": "Only a later part of the step has a saddle."}, {"member": "OtBu", "note": "Its own record lists a doubt. Its largest rise ends at a product far above its lowest.", "r²SCAN+rVV10": -0.24, "HSE06-D3(BJ)": -0.14, "rev-vdW-DF2": -0.15, "RPBE": 0.32, "ωB97M-V": -0.14}], "agreement": {"margin": 0.03, "all methods but RPBE": {"on_each_member's_sign": {"agree": 3, "disagree": 0, "too_close_to_tell": 1}, "on_each_pair's_order": {"agree": 5, "disagree": 0, "too_close_to_tell": 1}}, "all methods": {"on_each_member's_sign": {"agree": 2, "disagree": 2}, "on_each_pair's_order": {"agree": 4, "disagree": 1, "too_close_to_tell": 1}}, "HSE06-D3(BJ) against r²SCAN+rVV10": {"on_each_member's_sign": {"agree": 3, "disagree": 0, "too_close_to_tell": 1}, "on_each_pair's_order": {"agree": 5, "disagree": 0, "too_close_to_tell": 1}, "mean_difference": 0.102, "mean_absolute_difference_as_percent_of_the_mean_size": 95.3, "mean_absolute_difference_in_changes_between_members_as_percent_of_their_mean_size": 25.7}, "rev-vdW-DF2 against r²SCAN+rVV10": {"on_each_member's_sign": {"agree": 3, "disagree": 0, "too_close_to_tell": 1}, "on_each_pair's_order": {"agree": 5, "disagree": 0, "too_close_to_tell": 1}, "mean_difference": 0.075, "mean_absolute_difference_as_percent_of_the_mean_size": 69.8, "mean_absolute_difference_in_changes_between_members_as_percent_of_their_mean_size": 22.9}, "ωB97M-V against r²SCAN+rVV10": {"on_each_member's_sign": {"agree": 3, "disagree": 0, "too_close_to_tell": 1}, "on_each_pair's_order": {"agree": 5, "disagree": 0, "too_close_to_tell": 1}, "mean_difference": 0.117, "mean_absolute_difference_as_percent_of_the_mean_size": 109.3, "mean_absolute_difference_in_changes_between_members_as_percent_of_their_mean_size": 33.3}, "RPBE against r²SCAN+rVV10": {"on_each_member's_sign": {"agree": 2, "disagree": 2}, "on_each_pair's_order": {"agree": 4, "disagree": 1, "too_close_to_tell": 1}, "mean_difference": 0.49, "mean_absolute_difference_as_percent_of_the_mean_size": 455.8, "mean_absolute_difference_in_changes_between_members_as_percent_of_their_mean_size": 106.7}}}, {"quantity": "the adsorption energy, in eV", "methods_and_checks": ["Plane-wave PAW DFT on slabs in the DFT code, with no zero-point terms. A learned potential proposed the structures, r²SCAN+rVV10 converged them, and any other method is a single point on those. This sort of step missed our check against measurements. Against 4 measured apparent activation energies, of silanes with silica's OH and of water with Al–CH₃, with zero-point terms added, r²SCAN+rVV10 was off by 0.27 eV on average (31% of their mean size), and too low in 2. On the same structures the error was 0.26 eV (30%) in HSE06-D3(BJ), 0.28 eV (33%) in rev-vdW-DF2, 0.48 eV (56%) in RPBE. Of 5 differences over 0.3 eV between those cases, r²SCAN+rVV10 had the right sign in 3, and was off by 0.45 eV (55%) on average. One reference was measured in supercritical CO₂, and one is our slope through two measured rates. No barrier of a metal precursor, or on a nitride, was checked. As a rough test of energies, one molecule's ligand exchanges in r²SCAN+rVV10 released this share of a whole cycle's measured heat, which includes the film's condensation: 72% for Al₂O₃. RPBE has no dispersion term, so can put a state that dispersion binds, as it does a large adsorbed molecule, far too high. The methods' agreement is therefore also counted without it."], "members": [{"member": "Br", "note": "Its own record lists a doubt.", "r²SCAN+rVV10": -0.87, "HSE06-D3(BJ)": -0.76, "rev-vdW-DF2": -0.62, "RPBE": 0.14, "ωB97M-V": -0.9}, {"member": "Cl", "note": "Its own record lists a doubt.", "r²SCAN+rVV10": -1.01, "HSE06-D3(BJ)": -0.93, "rev-vdW-DF2": -0.84, "RPBE": -0.3, "ωB97M-V": -0.99}, {"member": "F", "r²SCAN+rVV10": -0.76, "HSE06-D3(BJ)": -0.62, "rev-vdW-DF2": -0.58, "RPBE": -0.15, "ωB97M-V": -0.71}, {"member": "I", "note": "Its own record lists a doubt.", "r²SCAN+rVV10": -1.01, "HSE06-D3(BJ)": -0.95, "rev-vdW-DF2": -0.82, "RPBE": -0.28}, {"member": "NEtMe", "note": "Its own record lists a doubt. It counts from a metastable form of the surface, which other members may not. Its path starts with one bond already parted, for which no saddle was located. Its barrier is out of a deeper well, in which a bond has already changed.", "r²SCAN+rVV10": -0.57, "HSE06-D3(BJ)": -0.51, "rev-vdW-DF2": -0.5, "RPBE": -0.18}, {"member": "NEt₂", "note": "Its own record lists a doubt.", "r²SCAN+rVV10": -0.68, "HSE06-D3(BJ)": -0.65, "rev-vdW-DF2": -0.62, "RPBE": -0.26}, {"member": "NMe₂", "note": "Its own record lists a doubt. It counts from a metastable form of the surface, which other members may not.", "r²SCAN+rVV10": -0.7, "HSE06-D3(BJ)": -0.68, "rev-vdW-DF2": -0.63, "RPBE": -0.28}, {"member": "OEt", "r²SCAN+rVV10": -0.66, "HSE06-D3(BJ)": -0.45, "rev-vdW-DF2": -0.46, "RPBE": 0.22, "ωB97M-V": -0.55}, {"member": "OMe", "note": "Its own record lists a doubt. Its path starts with one bond already parted, for which no saddle was located.", "r²SCAN+rVV10": -0.82, "HSE06-D3(BJ)": -0.71, "rev-vdW-DF2": -0.65, "RPBE": -0.09, "ωB97M-V": -0.78}, {"member": "OiPr", "note": "Its own record lists a doubt. Its path starts with one bond already parted, for which no saddle was located.", "r²SCAN+rVV10": -0.65, "HSE06-D3(BJ)": -0.59, "rev-vdW-DF2": -0.57, "RPBE": -0.26, "ωB97M-V": -0.57}, {"member": "OtBu", "note": "Its own record lists a doubt. In its adsorbed state a bond of the surface's own has already changed. Its largest rise ends at a product far above its lowest.", "r²SCAN+rVV10": -0.66, "HSE06-D3(BJ)": -0.61, "rev-vdW-DF2": -0.61, "RPBE": -0.45, "ωB97M-V": -0.6}], "agreement": {"margin": 0.03, "all methods but RPBE": {"on_each_member's_sign": {"agree": 11, "disagree": 0}, "on_each_pair's_order": {"agree": 35, "disagree": 3, "too_close_to_tell": 17}}, "all methods": {"on_each_member's_sign": {"agree": 9, "disagree": 2}, "on_each_pair's_order": {"agree": 20, "disagree": 22, "too_close_to_tell": 13}}, "HSE06-D3(BJ) against r²SCAN+rVV10": {"on_each_member's_sign": {"agree": 11, "disagree": 0}, "on_each_pair's_order": {"agree": 41, "disagree": 2, "too_close_to_tell": 12}, "mean_difference": 0.0845, "mean_absolute_difference_as_percent_of_the_mean_size": 11.1, "mean_absolute_difference_in_changes_between_members_as_percent_of_their_mean_size": 36.2}, "rev-vdW-DF2 against r²SCAN+rVV10": {"on_each_member's_sign": {"agree": 11, "disagree": 0}, "on_each_pair's_order": {"agree": 35, "disagree": 3, "too_close_to_tell": 17}, "mean_difference": 0.135, "mean_absolute_difference_as_percent_of_the_mean_size": 17.8, "mean_absolute_difference_in_changes_between_members_as_percent_of_their_mean_size": 47.8}, "ωB97M-V against r²SCAN+rVV10": {"on_each_member's_sign": {"agree": 7, "disagree": 0}, "on_each_pair's_order": {"agree": 18, "disagree": 0, "too_close_to_tell": 3}, "mean_difference": 0.0471, "mean_absolute_difference_as_percent_of_the_mean_size": 7.2, "mean_absolute_difference_in_changes_between_members_as_percent_of_their_mean_size": 33.7}, "RPBE against r²SCAN+rVV10": {"on_each_member's_sign": {"agree": 9, "disagree": 2}, "on_each_pair's_order": {"agree": 20, "disagree": 21, "too_close_to_tell": 14}, "mean_difference": 0.591, "mean_absolute_difference_as_percent_of_the_mean_size": 77.5, "mean_absolute_difference_in_changes_between_members_as_percent_of_their_mean_size": 169.0}}}, {"quantity": "the reaction energy, in eV", "methods_and_checks": ["Plane-wave PAW DFT on slabs in the DFT code, with no zero-point terms. A learned potential proposed the structures, r²SCAN+rVV10 converged them, and any other method is a single point on those. This sort of step missed our check against measurements. Against 4 measured apparent activation energies, of silanes with silica's OH and of water with Al–CH₃, with zero-point terms added, r²SCAN+rVV10 was off by 0.27 eV on average (31% of their mean size), and too low in 2. On the same structures the error was 0.26 eV (30%) in HSE06-D3(BJ), 0.28 eV (33%) in rev-vdW-DF2, 0.48 eV (56%) in RPBE. Of 5 differences over 0.3 eV between those cases, r²SCAN+rVV10 had the right sign in 3, and was off by 0.45 eV (55%) on average. One reference was measured in supercritical CO₂, and one is our slope through two measured rates. No barrier of a metal precursor, or on a nitride, was checked. As a rough test of energies, one molecule's ligand exchanges in r²SCAN+rVV10 released this share of a whole cycle's measured heat, which includes the film's condensation: 72% for Al₂O₃. RPBE has no dispersion term, so can put a state that dispersion binds, as it does a large adsorbed molecule, far too high. The methods' agreement is therefore also counted without it."], "members": [{"member": "Br", "note": "Its own record lists a doubt.", "r²SCAN+rVV10": -0.18, "HSE06-D3(BJ)": -0.01, "rev-vdW-DF2": -0.09, "RPBE": 0.2, "ωB97M-V": -0.24}, {"member": "Cl", "note": "Its own record lists a doubt.", "r²SCAN+rVV10": -0.34, "HSE06-D3(BJ)": -0.33, "rev-vdW-DF2": -0.34, "RPBE": -0.34, "ωB97M-V": -0.43}, {"member": "F", "note": "In RPBE another of its products lies lower.", "r²SCAN+rVV10": 0.12, "HSE06-D3(BJ)": 0.16, "rev-vdW-DF2": 0.2, "RPBE": 0.67, "ωB97M-V": 0.19}, {"member": "I", "note": "Its own record lists a doubt. In RPBE another of its products lies lower.", "r²SCAN+rVV10": -0.34, "HSE06-D3(BJ)": -0.09, "rev-vdW-DF2": -0.27, "RPBE": -0.01}, {"member": "NEtMe", "note": "Its own record lists a doubt. It counts from a metastable form of the surface, which other members may not. Its barrier is out of a deeper well, in which a bond has already changed.", "r²SCAN+rVV10": -0.51, "HSE06-D3(BJ)": -0.49, "rev-vdW-DF2": -0.49, "RPBE": -1.03}, {"member": "NEt₂", "note": "Its own record lists a doubt.", "r²SCAN+rVV10": -0.49, "HSE06-D3(BJ)": -0.45, "rev-vdW-DF2": -0.47, "RPBE": -1.16}, {"member": "NMe₂", "note": "Its own record lists a doubt. It counts from a metastable form of the surface, which other members may not. In RPBE another of its products lies lower.", "r²SCAN+rVV10": -0.69, "HSE06-D3(BJ)": -0.56, "rev-vdW-DF2": -0.57, "RPBE": -0.74}, {"member": "OEt", "r²SCAN+rVV10": 0.26, "HSE06-D3(BJ)": 0.27, "rev-vdW-DF2": 0.28, "RPBE": -0.01, "ωB97M-V": 0.25}, {"member": "OMe", "note": "Its own record lists a doubt. In RPBE another of its products lies lower.", "r²SCAN+rVV10": 0.15, "HSE06-D3(BJ)": 0.14, "rev-vdW-DF2": 0.18, "RPBE": 0.04, "ωB97M-V": 0.12}, {"member": "OiPr", "note": "Its own record lists a doubt. In RPBE another of its products lies lower.", "r²SCAN+rVV10": -0.03, "HSE06-D3(BJ)": 0.12, "rev-vdW-DF2": 0.17, "RPBE": 0.27, "ωB97M-V": -0.06}, {"member": "OtBu", "note": "Its own record lists a doubt. In RPBE another of its products lies lower. Its largest rise ends at a product far above its lowest.", "r²SCAN+rVV10": -0.06, "HSE06-D3(BJ)": 0.18, "rev-vdW-DF2": 0.1, "RPBE": -0.05, "ωB97M-V": 0.05}], "agreement": {"margin": 0.03, "all methods but RPBE": {"on_each_member's_sign": {"agree": 8, "disagree": 2, "too_close_to_tell": 1}, "on_each_pair's_order": {"agree": 47, "disagree": 2, "too_close_to_tell": 6}}, "all methods": {"on_each_member's_sign": {"agree": 6, "disagree": 3, "too_close_to_tell": 2}, "on_each_pair's_order": {"agree": 37, "disagree": 13, "too_close_to_tell": 5}}, "HSE06-D3(BJ) against r²SCAN+rVV10": {"on_each_member's_sign": {"agree": 8, "disagree": 1, "too_close_to_tell": 2}, "on_each_pair's_order": {"agree": 48, "disagree": 1, "too_close_to_tell": 6}, "mean_difference": 0.0955, "mean_absolute_difference_as_percent_of_the_mean_size": 33.8, "mean_absolute_difference_in_changes_between_members_as_percent_of_their_mean_size": 30.1}, "rev-vdW-DF2 against r²SCAN+rVV10": {"on_each_member's_sign": {"agree": 9, "disagree": 1, "too_close_to_tell": 1}, "on_each_pair's_order": {"agree": 49, "disagree": 0, "too_close_to_tell": 6}, "mean_difference": 0.0736, "mean_absolute_difference_as_percent_of_the_mean_size": 25.6, "mean_absolute_difference_in_changes_between_members_as_percent_of_their_mean_size": 20.3}, "ωB97M-V against r²SCAN+rVV10": {"on_each_member's_sign": {"agree": 5, "disagree": 1, "too_close_to_tell": 1}, "on_each_pair's_order": {"agree": 19, "disagree": 0, "too_close_to_tell": 2}, "mean_difference": -0.00571, "mean_absolute_difference_as_percent_of_the_mean_size": 35.1, "mean_absolute_difference_in_changes_between_members_as_percent_of_their_mean_size": 33.3}, "RPBE against r²SCAN+rVV10": {"on_each_member's_sign": {"agree": 7, "disagree": 1, "too_close_to_tell": 3}, "on_each_pair's_order": {"agree": 40, "disagree": 10, "too_close_to_tell": 5}, "mean_difference": -0.00455, "mean_absolute_difference_as_percent_of_the_mean_size": 100.6, "mean_absolute_difference_in_changes_between_members_as_percent_of_their_mean_size": 122.3}}}]}